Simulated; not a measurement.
{"formula": "Hf3V8In", "space_group": "R3m", "property": "electric field gradients and quadrupole couplings", "method": {"name": "r²SCAN", "program": "dft", "known_error": "In our tests on 74 crystals, none a known magnet or with a U, 83 quadrupole couplings lay typically 10% from the measured ones, but small ones can be far off, and in four salts with nearly degenerate d orbitals Fe's Mössbauer splittings were mostly 1.6 to 3 times too large."}, "notes": ["The gradients are for atoms at rest. Vzz is the tensor's principal value of largest size. A coupling is the size of eQVzz/h, for the isotope's tabulated quadrupole moment Q (Stone, IAEA, INDC(NDS)-0833, 2021). A site's number counts its element's sites in the structure's order.", "Spin–orbit coupling is left out, which can move the gradients at and beside Hf and In. In our tests it moved some heavy elements' by next to nothing, and Bi's in Bi₂Se₃ by over half.", "The remaining notes are on the crystal's structure and ground state.", "r²SCAN can give a metal moments that are too large, or that the real one lacks, and can choose the wrong order."], "caution": "The crystal's structure or ground state is in some doubt; see the notes after the results.", "structure": {"cell": {"a": 5.213, "c": 25.399}, "sites": [["Hf", "3a", 0, 0, 0], ["Hf", "3a", 0, 0, 0.1231], ["Hf", "3a", 0, 0, 0.4978], ["V", "3a", 0, 0, 0.3127], ["V", "3a", 0, 0, 0.8091], ["V", "9b", 0.1619, 0.8381, 0.3954], ["V", "9b", 0.1654, 0.8346, 0.8926], ["In", "3a", 0, 0, 0.6238]], "relaxed_in": "r²SCAN", "starting_structure": "a calculated one from the Alexandria database"}, "values": {"sites": {"Hf1": {"Vzz_1e21_V_per_m2": -6.34, "asymmetry": 0.68, "isotope": "177Hf", "quadrupole_coupling_size_MHz": 517, "highest_NQR_line_MHz": 105}, "Hf2": {"Vzz_1e21_V_per_m2": -1.69, "asymmetry": 0.77, "isotope": "177Hf", "quadrupole_coupling_size_MHz": 138, "highest_NQR_line_MHz": 27.7}, "Hf3": {"Vzz_1e21_V_per_m2": 6.7, "asymmetry": 0.68, "isotope": "177Hf", "quadrupole_coupling_size_MHz": 546, "highest_NQR_line_MHz": 111}, "V1": {"Vzz_1e21_V_per_m2": -3.15, "asymmetry": 0.41, "isotope": "51V", "quadrupole_coupling_size_MHz": 3.96, "highest_NQR_line_MHz": 0.833}, "V2": {"Vzz_1e21_V_per_m2": 2.05, "asymmetry": 0.21, "isotope": "51V", "quadrupole_coupling_size_MHz": 2.58, "highest_NQR_line_MHz": 0.551}, "V3": {"Vzz_1e21_V_per_m2": 3.18, "asymmetry": 0.72, "isotope": "51V", "quadrupole_coupling_size_MHz": 4.0, "highest_NQR_line_MHz": 0.809}, "V4": {"Vzz_1e21_V_per_m2": -2.97, "asymmetry": 0.36, "isotope": "51V", "quadrupole_coupling_size_MHz": 3.73, "highest_NQR_line_MHz": 0.789}, "In": {"Vzz_1e21_V_per_m2": -0.47, "asymmetry": 0.23, "Vzz_axis": "towards a neighbouring V", "isotope": "115In", "quadrupole_coupling_size_MHz": 8.86, "highest_NQR_line_MHz": 1.47}}}, "ground_state": {"method": "r²SCAN", "program": "dft", "energy_above_hull_meV_per_atom": 52, "magnetic_order": "ferrimagnetic"}, "notes_on_the_results": {"notes": ["By Löwdin's projections, In's p orbital along the axis of Vzz holds 0.98 electrons, and the two across it 0.98 each on average. These counts move charge from anions to cations, so they compare only between sites with like neighbours, and to about 0.03 electron. In our tests an imbalance of under 0.2 electron followed the gradient poorly.", "At Hf1, Hf2, Hf3, V1, V2, V3 and V4, a coarser mesh of k-points may change the gradient by up to a quarter, or by 0.04 × 10²¹ V/m² where it is small.", "The gradients are those of the magnetic state, whose order, uneven filling of the orbitals or slight distortion can give a site a gradient or an asymmetry that the structure's symmetry forbids. Where it makes a site's atoms differ, the largest is given. Vzz runs from +3.01 to +3.18 at V3 and from −2.97 to +2.76 at V4. An NQR line leaves out the hyperfine field of that order, which would split it.", "The remaining notes are on the crystal's structure and ground state.", "In its magnetic order, a distortion shifts atoms by up to 0.04 Å, which is averaged out in the structure that is given."]}, "run_times": {"this_property": ["r²SCAN single point with electric field gradients, 2 runs (12 atoms, spin-polarised): 94 s (500 k-points) and 7.2 min (864 k-points) on 16 vCPUs.", "r²SCAN single point (12 atoms, 500 k-points, spin-polarised): 1.9 min on 16 vCPUs (AMD EPYC).", "Together these used 2.8 vCPU-hours."]}}